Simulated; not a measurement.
{"formula": "Ca3Sc2Ge3O12", "space_group": "Ia-3d", "property": "band gap under pressure", "method": {"name": "r²SCAN, from cells of slightly less and more volume with the shape and atoms relaxed, at 0 K", "program": "dft", "known_error": "In our tests of r²SCAN on nine mostly stiff crystals without moments, the gap's dE/d ln V was on average 1.0 eV from the measured one and its dE/dP 7 meV per GPa, though a soft crystal's error per GPa can be many times that."}, "notes": ["The remaining notes are on the crystal's structure and ground state.", "The gap in r²SCAN is typically 20 to 30% too narrow, by our tests."], "structure": {"cell": {"a": 12.511}, "sites": [["Ca", "24c", 0.125, 0, 0.25], ["Sc", "16a", 0, 0, 0], ["Ge", "24d", 0.375, 0, 0.25], ["O", "96h", 0.0349, 0.0528, 0.6552]], "relaxed_in": "r²SCAN", "starting_structure": "a measured one from the Crystallography Open Database"}, "values": {"gap_slope_with_pressure_meV_per_GPa": 35.6, "gap_slope_with_log_volume_eV": -4.66, "least_direct_gap_slope_with_log_volume_eV": -4.88, "hydrostatic_bulk_modulus_GPa": 131}, "ground_state": {"method": "r²SCAN", "program": "dft", "energy_above_hull_meV_per_atom": 0, "band_gap_eV": 4.3, "magnetic_order": "none"}, "notes_on_the_results": {"notes": ["With 2% less and more volume (steps of 0.02 in ln V), and the shape and atoms relaxed, the pressure changes by +2.74 and −2.50 GPa, which is a bulk modulus of 131 GPa.", "The r²SCAN gap changes by +94 meV when squeezed and by −93 meV when stretched, so dE/d ln V is −4.66 eV and dE/dP is 35.6 meV per GPa.", "The least direct gap changes by +98 meV when squeezed and by −98 meV when stretched, so its dE/d ln V is −4.88 eV and its dE/dP is 37.3 meV per GPa."]}, "run_times": {"this_property": ["r²SCAN relaxation in a fixed cell, 3 runs (80 atoms, 4×4×4 k-mesh): from 49 s (3 steps) to 77 s (4 steps) on 16 vCPUs (AMD EPYC), summing to 3.2 min.", "r²SCAN single point with band energies, 3 runs (80 atoms, 3×3×3 k-mesh, bands at 16 k-points): 28 to 34 s each on 16 vCPUs (AMD EPYC), summing to 95 s.", "Together these used 77 vCPU-minutes."]}}